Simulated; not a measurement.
{"formula": "Ba2LaPtO6", "space_group": "Fm-3m", "property": "electric field gradients and quadrupole couplings", "method": {"name": "r²SCAN", "program": "dft", "known_error": "In our tests on 74 crystals, none a known magnet or with a U, 83 quadrupole couplings lay typically 10% from the measured ones, but small ones can be far off, and in four salts with nearly degenerate d orbitals Fe's Mössbauer splittings were mostly 1.6 to 3 times too large."}, "notes": ["The gradients are for atoms at rest. Vzz is the tensor's principal value of largest size. A coupling is the size of eQVzz/h, for the isotope's tabulated quadrupole moment Q (Stone, IAEA, INDC(NDS)-0833, 2021).", "Spin–orbit coupling is left out, which can move the gradients at and beside Pt. In our tests it moved some heavy elements' by next to nothing, and Bi's in Bi₂Se₃ by over half.", "The gradients are those of the magnetic state, whose order, uneven filling of the orbitals or slight distortion can give a site a gradient or an asymmetry that the structure's symmetry forbids. Where it makes a site's atoms differ, the largest is given. An NQR line leaves out the hyperfine field of that order, which would split it.", "The remaining notes are on the crystal's structure and ground state.", "Without a U, r²SCAN can turn an insulating oxide or halide with moments into a metal.", "The magnetic orders were compared without spin–orbit coupling, which is strong on Pt, and can change which is lowest.", "r²SCAN can give a metal moments that are too large, or that the real one lacks, and can choose the wrong order."], "caution": "The crystal's structure or ground state is in some doubt; see the notes after the results.", "structure": {"cell": {"a": 8.588}, "sites": [["Ba", "8c", 0.25, 0.25, 0.25], ["La", "4a", 0, 0, 0], ["Pt", "4b", 0.5, 0.5, 0.5], ["O", "24e", 0.2703, 0, 0]], "relaxed_in": "r²SCAN", "starting_structure": "a calculated one from the Open Quantum Materials Database"}, "values": {"sites": {"Ba": {"Vzz_1e21_V_per_m2": 0.0}, "La": {"Vzz_1e21_V_per_m2": 0.0}, "Pt": {"Vzz_1e21_V_per_m2": 0.0}, "O": {"Vzz_1e21_V_per_m2": 8.68, "asymmetry": 0.0, "Vzz_axis": "along ⟨100⟩ (towards a neighbouring Pt)", "isotope": "17O", "quadrupole_coupling_size_MHz": 5.37, "highest_NQR_line_MHz": 1.61}}}, "ground_state": {"method": "r²SCAN", "program": "dft", "energy_above_hull_meV_per_atom": 0, "magnetic_order": "ferromagnetic"}, "notes_on_the_results": {"notes": ["Among the atoms of O, Vzz lies along 3 different directions.", "By Löwdin's projections, O's p orbital along the axis of Vzz holds 1.49 electrons, and the two across it 1.71 each on average. These counts move charge from anions to cations, so they compare only between sites with like neighbours, and to about 0.03 electron. In our tests such counts followed large changes of a gradient, but not always those of about 10%.", "The remaining notes are on the crystal's structure and ground state.", "The Pt ions lie on a symmetry axis and, by a rough count from the net moment, may have their d level partly filled. Uniform strains that split it led to no clearly lower state, but no run started from a Jahn–Teller distortion that alternates from ion to ion. So r²SCAN could have missed a gap that needs such a distortion, or an order of the orbitals or charges.", "Spin–orbit coupling takes the ground state's largest spin moment from 0.36 to 0.18 μB."]}, "run_times": {"this_property": ["r²SCAN single point with electric field gradients, 2 runs (10 atoms, spin-polarised): 21 s (11×11×11 k-mesh) and 24 s (14×14×14 k-mesh) on 16 vCPUs (AMD EPYC).", "r²SCAN single point (10 atoms, 8×8×8 k-mesh, spin-polarised): 27 s on 4 vCPUs (AMD EPYC).", "Together these used 14 vCPU-minutes."]}}